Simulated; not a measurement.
{"formula": "HgAs2", "space_group": "P-3m1", "property": "surface energy and band edges", "of": {"face": "(1 0 -1 4)", "termination": "half a plane of HgAs2, with HgAs2 at 1.58 Å beneath it as cut"}, "method": {"name": "r²SCAN+rVV10 on a slab", "program": "dft"}, "notes": ["The cut leaves half of one plane on each side, and a face that ends in a whole plane can have very different values.", "The cut breaks 3.9 As–As (2.47 Å) bonds per nm², for the two new faces together.", "The slab is bare and stoichiometric. A learned potential (PET-OMat) chose its cut and starting positions, from which r²SCAN+rVV10 relaxed it, with its middle held.", "The values leave out spin–orbit coupling.", "The remaining notes are on the crystal's structure and ground state.", "With spin–orbit coupling a gap in r²SCAN+rVV10 is usually too narrow, so it needn't be nearer the real one than the gap without."], "caution": "Some of these results are doubtful; see the notes after them.", "values": {"surface_energy_J_per_m2": null, "ionisation_energy_eV": null, "electron_affinity_eV": null}, "structure": {"cell": {"a": 3.551, "c": 7.384}, "sites": [["Hg", "1a", 0, 0, 0], ["As", "2d", "1/3", "2/3", 0.4067]], "relaxed_in": "r²SCAN+rVV10", "starting_structure": "a calculated one from the Alexandria database", "slab": {"atoms": 84, "thickness_A": 22.2, "surface_cell": {"a": 7.1, "b": 14.35, "gamma": 90.0}}}, "ground_state": {"method": "r²SCAN+rVV10", "program": "dft", "energy_above_hull_meV_per_atom": 38, "magnetic_order": "none"}, "notes_on_the_results": {"notes": ["More than 3.5 Å below the face, neighbouring atoms move 0.9 Å against each other as the slab relaxes, so it may no longer be a piece of this crystal. So its figures are unreliable, and none is given as a value.", "The remaining notes are on the crystal's structure and ground state.", "In r²SCAN+rVV10, a gap as narrow as this crystal's is often half the real one, or less."], "on_the_method": {"known_error": "None applies, since it gives no value."}}, "run_times": {"this_property": ["The learned potential PET-OMat, first guess at the structure, which DFT may not use (3 atoms): 13 s on 4 vCPUs (AMD EPYC).", "The learned potential PET-OMat, screening and relaxations of candidate slabs, 2 runs (at most 128 atoms): 2.8 min (1 face) and 6.5 min (13 faces) on 16 vCPUs (Intel Xeon).", "r²SCAN+rVV10 single point, 9 runs: from 6 s (3 atoms, 320 k-points) to 32 s (6 atoms, 176 k-points) on 4 vCPUs, summing to 2.3 min.", "r²SCAN+rVV10 single point, 3 runs (cell with vacuum): from 14 s (18 atoms, 40 k-points) to 2.4 min (84 atoms, 8 k-points) on 16 vCPUs (AMD EPYC), summing to 4.0 min.", "r²SCAN+rVV10 relaxation in a fixed cell, 2 runs (49 k-points, cell with vacuum): 13 s (6 atoms, 4 steps) and 17 s (9 atoms, 2 steps) on 4 vCPUs (AMD EPYC).", "r²SCAN+rVV10 relaxation in a fixed cell, 4 runs (cell with vacuum): from 14 s (18 atoms, 28 k-points, 2 steps) to 14 min (60 atoms, 8 k-points, 28 steps) on 16 vCPUs (AMD EPYC), summing to 26 min.", "r²SCAN+rVV10 single point with band energies, 2 runs: 5 s (3 atoms, 243 k-points, bands at 1 k-point) and 32 s (9 atoms, 64 k-points, bands at 19 k-points, cell with vacuum) on 4 vCPUs (AMD EPYC).", "r²SCAN+rVV10 single point with band energies, 2 runs (cell with vacuum): 31 s (18 atoms, 40 k-points, bands at 28 k-points) and 6.2 min (84 atoms, 8 k-points, bands at 14 k-points) on 16 vCPUs (AMD EPYC).", "HSE06 single point with band energies (3 atoms, 243 k-points, bands at 4 k-points): 13 s on 16 vCPUs (AMD EPYC).", "HSE06 single point, 2 runs (cell with vacuum): 27 s (6 atoms, 25 k-points) and 92 s (12 atoms, 15 k-points) on 16 vCPUs (AMD EPYC).", "Together these used 13 vCPU-hours.", "These runs were for 3 cuts of its faces together."]}}